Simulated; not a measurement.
{"formula": "Co3MnTe4", "space_group": "P-43m", "property": "phonon spectrum", "method": {"name": "harmonic phonons by finite displacements in r²SCAN", "program": "The DFT code for the forces and phonopy 4.13 for the interpolation, with our own scripts for the force constants and sums", "known_error": "In our tests on crystals that r²SCAN makes magnetic metals, the highest optical frequency at Γ, without any longitudinal shift, was typically 4% from the measured one and at worst 19% (12 crystals), but it gave a stable ferromagnet (hcp Co) a large imaginary mode in two programs."}, "notes": ["The force constants are from frozen waves at 6 distinct wavevectors, on a superlattice that is at least 11 Å across.", "Its magnetic state has less symmetry than its space group, as has any distortion that comes with it, which can split modes, and where it makes two kinds of one named point, the softer is listed.", "The electrons are smeared by 0.15 eV, which weakens any anomaly that comes from the Fermi surface.", "The sums over the modes are given whether or not the crystal survives to each temperature, and leave out anharmonicity, thermal expansion, the electrons' part and the spins' part.", "The k-points can move a metal's low modes far: in our tests a denser mesh raised one by half in one metal, and made a large imaginary one real in another.", "An instability that the Fermi surface causes between the calculated wavevectors could be missed, as could a weak one to a uniform strain.", "The Debye temperature is that of a Debye spectrum with the same mean frequency, and can lie far from the usual one, which rests on the sound waves.", "The dispersion's lines are in the reciprocal axes of the conventional cell, and run from Γ up to the wave that doubles the primitive cell. A point with * is interpolated, which is least sure for the lowest branches, and can make a real mode imaginary. The moments make some equivalent directions unlike. Each line is only one of those, and its indices don't say which.", "The values leave out spin–orbit coupling.", "The remaining notes are on the crystal's structure and ground state.", "r²SCAN can give a metal moments that are too large, or that the real one lacks, and can choose the wrong order.", "r²SCAN puts the magnetic metals Cr, Fe and Co too low in energy beside many of their compounds, so this crystal's energy above the hull may be too high."], "caution": "Some of these results are doubtful; see the notes after them.", "values": {"has_imaginary_modes": false, "highest_frequency_cm-1": 230, "optical_frequencies_at_gamma_cm-1": [63, 65, 66, 79, 80, 82, 125, 125, 134, 162, 163, 164, 184, 188, 190, 202, 203, 205, 222, 224, 230], "frequencies_at_zone_boundary_cm-1": {"R": [35, 38, 41, 55, 57, 58, 58, 65, 120, 121, 126, 126, 151, 177, 177, 178, 184, 189, 199, 201, 205, 215, 219, 225], "M": [38, 52, 52, 60, 65, 68, 68, 92, 97, 110, 112, 125, 165, 176, 177, 183, 184, 187, 196, 199, 202, 214, 220, 226], "X": [39, 41, 55, 58, 58, 75, 85, 87, 88, 106, 119, 127, 161, 162, 184, 185, 190, 192, 193, 198, 202, 218, 219, 227]}, "dispersion_cm-1": {"(ζ, 0, 0)": {"ζ = 0": [0, 0, 0, 63, 65, 66, 79, 80, 82, 125, 125, 134, 162, 163, 164, 184, 188, 190, 202, 203, 205, 222, 224, 230], "ζ = 1/8*": [12, 14, 20, 62, 65, 67, 80, 81, 83, 123, 125, 133, 162, 163, 166, 184, 189, 190, 201, 203, 205, 222, 223, 230], "ζ = 1/4*": [24, 26, 38, 60, 63, 70, 82, 83, 85, 116, 122, 131, 162, 163, 172, 185, 189, 191, 199, 202, 203, 221, 221, 229], "ζ = 3/8*": [34, 36, 52, 57, 60, 73, 84, 86, 87, 109, 120, 128, 161, 162, 180, 185, 191, 192, 195, 199, 202, 219, 219, 228], "ζ = 1/2": [39, 41, 55, 58, 58, 75, 85, 87, 88, 106, 119, 127, 161, 162, 184, 185, 190, 192, 193, 198, 202, 218, 219, 227]}, "(ζ, ζ, 0)": {"ζ = 0": [0, 0, 0, 63, 65, 66, 79, 80, 82, 125, 125, 134, 162, 163, 164, 184, 188, 190, 202, 203, 205, 222, 224, 230], "ζ = 1/8*": [16, 17, 28, 61, 64, 68, 81, 82, 84, 122, 123, 132, 162, 165, 166, 184, 189, 192, 200, 204, 204, 221, 223, 229], "ζ = 1/4*": [30, 36, 48, 57, 63, 69, 81, 84, 91, 116, 119, 129, 162, 166, 172, 182, 191, 193, 198, 201, 204, 217, 220, 226], "ζ = 3/8*": [39, 52, 53, 55, 64, 69, 72, 89, 95, 113, 114, 127, 160, 164, 178, 178, 190, 194, 194, 199, 204, 214, 220, 223], "ζ = 1/2": [39, 53, 53, 62, 63, 66, 68, 94, 96, 110, 112, 126, 154, 165, 177, 182, 185, 192, 197, 198, 204, 213, 219, 223]}, "(ζ, ζ, ζ)": {"ζ = 0": [0, 0, 0, 63, 65, 66, 79, 80, 82, 125, 125, 134, 162, 163, 164, 184, 188, 190, 202, 203, 205, 222, 224, 230], "ζ = 1/8*": [18, 20, 36, 61, 64, 67, 81, 82, 85, 121, 122, 131, 164, 165, 166, 184, 189, 192, 199, 203, 203, 221, 222, 229], "ζ = 1/4*": [33, 35, 52, 58, 61, 65, 80, 82, 95, 118, 118, 126, 165, 168, 171, 181, 192, 192, 196, 201, 203, 217, 220, 225], "ζ = 3/8*": [39, 42, 43, 57, 57, 60, 68, 70, 110, 121, 123, 126, 157, 173, 175, 177, 188, 191, 197, 201, 205, 215, 219, 224], "ζ = 1/2": [35, 38, 41, 55, 57, 58, 58, 65, 120, 121, 126, 126, 151, 177, 177, 178, 184, 189, 199, 201, 205, 215, 219, 225]}}, "density_of_states": {"bin_width_cm-1": 20, "percent_of_modes": [0, 5, 12, 12, 7, 8, 5, 1, 13, 18, 12, 7]}, "mean_frequency_cm-1": 136, "mean_frequency_by_element_cm-1": {"Co": 161, "Mn": 173, "Te": 107}, "debye_temperature_of_the_mean_frequency_K": 260, "widest_gap_cm-1": 17, "branch_groups": [{"branches": 12, "range_cm-1": [0, 134], "kinetic_energy_percent": {"Te": 78, "Co": 17}}, {"branches": 9, "range_cm-1": [151, 205], "kinetic_energy_percent": {"Co": 66, "Te": 21, "Mn": 13}}, {"branches": 3, "range_cm-1": [213, 230], "kinetic_energy_percent": {"Mn": 41, "Co": 33, "Te": 27}}], "zero_point_energy_meV_per_atom": 25.2, "vibrational_free_energy_meV_per_atom": {"50 K": 24, "100 K": 18, "200 K": -6, "298 K": -42, "600 K": -196, "1000 K": -460}, "vibrational_entropy_J_per_K_mol_atoms": {"50 K": 6.4, "100 K": 16.1, "200 K": 30.4, "298 K": 39.8, "600 K": 56.8, "1000 K": 69.5}, "isochoric_heat_capacity_J_per_K_mol_atoms": {"50 K": 9.9, "100 K": 17.9, "200 K": 22.7, "298 K": 23.9, "600 K": 24.7, "1000 K": 24.8}, "isochoric_specific_heat_at_298_K_J_per_g_K": 0.258, "mean_on_site_force_constant_N_per_m": {"Co": 101, "Mn": 108, "Te": 110}, "rms_displacement_along_one_axis_at_298_K_Å": {"Co": 0.118, "Mn": 0.113, "Te": 0.115}, "rms_displacement_along_one_axis_at_0_K_Å": {"Co": 0.048, "Mn": 0.048, "Te": 0.041}}, "structure": {"cell": {"a": 5.941}, "sites": [["Co", "3c", 0, 0.5, 0.5], ["Mn", "1b", 0.5, 0.5, 0.5], ["Te", "4e", 0.2405, 0.2405, 0.2405]], "relaxed_in": "r²SCAN", "starting_structure": "a guess, made by putting other elements into a known structure and scaling its cell"}, "ground_state": {"method": "r²SCAN", "program": "dft", "energy_above_hull_meV_per_atom": 125, "magnetic_order": "antiferromagnetic"}, "notes_on_the_results": {"notes": ["The zone's boundary is listed only where a wave doubles the cell. The softest mode there has 70% of its kinetic energy on Te and 30% on Co.", "It's calculated as a metal, without LO–TO splitting, so if the real crystal has a gap, the top of each band of modes may be too low.", "The forces are those of its calculated antiferromagnetic order at 0 K.", "The remaining notes are on the crystal's structure and ground state.", "Started from a learned potential's guess instead, DFT relaxes the crystal into another form, with space group Cm and 25.76 Å³ per atom, which is 6 meV per atom lower, and which the energy above the hull doesn't count.", "In its magnetic order, a distortion strains the crystal by up to 2.2% and shifts atoms by up to 0.08 Å, which is averaged out in the structure that is given.", "The ground state's bands, in r²SCAN, touch or overlap only slightly, and that functional can close a real gap."]}, "run_times": {"this_property": ["r²SCAN single point, 64 runs (spin-polarised): from 54 s (16 atoms, 216 k-points) to 4.5 min (32 atoms, 108 k-points) on 16 vCPUs (AMD EPYC), summing to 2.9 h.", "phonopy, phonon spectrum and thermal properties from given force constants (8 atoms): 2 s on 4 vCPUs (AMD EPYC).", "phonopy, phonon density of states from given force constants (8 atoms): 2 s on 4 vCPUs (AMD EPYC).", "phonopy, phonon dispersion from given force constants (8 atoms): 1 s on 4 vCPUs (AMD EPYC).", "Together these used 46 vCPU-hours."]}}